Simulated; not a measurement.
{"property": "XPS core-level shifts at a defect", "host": "wurtzite AlN", "formula": "AlN", "space_group": "P6_3mc", "defect": "Ge on a site of Al next to S on a site of N", "symbol": "Ge_Al–S_N(0)", "charge": 0, "series": ["Core-level shifts of Ge in wurtzite AlN", "Core-level shifts of S in wurtzite AlN", "Core-level shifts of the host's atoms around a guest on a site of Al next to S on a site of N in wurtzite AlN"], "method": "Every value is calculated by DFT, and not measured, in the plane-wave PAW program VASP 6.6.1. The cell has 160 sites, on a lattice from r²SCAN in our DFT code, with one mean-value k-point, a cutoff of 410 eV, a finer grid for the density than usual and the PAW files Al_GW, Ge_d_GW, N and S_GW. The start is the lowest state of this charge in an earlier search of many sites, shapes and spins, in r²SCAN and HSE06. Its relaxation is in the meta-GGA r²SCAN, as a closed shell. That state's bonds, charges and core levels are used to choose at most three atoms, within 5.5 Å of the defect. On that structure, r²SCAN, the screened hybrid HSE06 and the GGA PBEsol give each one's binding energy as the difference of two total energies (ΔSCF), without and with a whole core hole. Its electron leaves the cell, the valence electrons relax, and the atoms and the other core electrons are held. The hole has no spin, and there is no spin–orbit coupling. Such an energy holds a constant of the PAW file, so only its shift is given, from a reference in the same supercell. Our own code aligns each cell with the perfect one by its far atoms' core levels, and takes out the potential of a charged defect's images, as Kumagai and Oba's point charges (Phys. Rev. B 89, 195205) in the crystal's calculated static permittivity. Bader charges are from critic2, with the smooth valence density summed in the whole density's basins, so they can differ from all-electron ones. The warm-ups start from neutral atoms' density, which in a charged cell draws a harmless warning from VASP's mixer (BRMIX).", "definitions": "A positive shift is to a higher binding energy. It's that between two peaks of one sample, with one Fermi level, in the limit of few defects. A defect that moves the Fermi level also moves all the peaks together, which isn't counted. A charged defect's own potential is counted, with no screening by free carriers or by a nearby defect of the other sign. The initial-state part is from the Kohn–Sham core level in the ground state, and the screening part is the rest, which is negative where the electrons screen the hole better than at the reference. The final state is the one that an SCF with a closed shell reached, and there are no satellites, widths or intensities. Few atoms lie beside a dilute defect, so a shift doesn't show that its peak could be seen. A small v is a vacancy.", "lab_check": "This method missed its lab check, whose mark was a mean miss of 25%. On 36 shifts of a host's atom with one or two known bonds changed, r²SCAN's mean miss was 0.63 eV, or 56% of the measured shifts' mean size (59% in HSE06 and 52% in PBEsol). Of the 34 that were measured at 0.3 eV or more, it gave 33 the right sign and 1 almost no shift, but it gave the smaller shift of Si–H in silicon the wrong sign. All are lines of O, C, Si, Ge or As, so no metal's line was checked, and none was measured at a lone defect in a bulk crystal. They are of the same bond at a surface, at an interface or in a film, where its strain, screening and charge differ. Our shift was too large in 13 of the 14 where our defect was charged (mostly O–H), and too small in 15 of the 22 where it was neutral. On 6 shifts between two forms of a guest, mostly in heavily doped or implanted samples, r²SCAN's mean miss was 2.55 eV (89%), with every sign right. Most of that miss is from two shifts in SiO₂ between forms of opposite charge, which it made about 2.5 times too large.", "known_error": "In our tests in r²SCAN, a cell about twice as large moved 35 shifts at 16 charged defects by a mean 0.02 eV (1.5% of their mean size) and at most 0.08, and 12 shifts at 6 neutral ones by a mean 0.04 eV (6%) and at most 0.15, at a deep defect in silicon. A cutoff of 600 eV with harder PAW files for the light elements moved 20 shifts by a mean 0.01 eV (0.7%). Like atoms' core levels in the perfect cells differ by up to 0.04 eV, and mostly by under 0.01, so a shift of under 0.1 eV means little. Searching 61 defects again, with three times the random moves, found a lower state at 7 of their 183 stable charges (4%).", "notes": ["In our tests on a few gas molecules, the frozen core of this PAW file for S made S 2p shifts about 6% larger than all-electron ΔSCF's in PySCF.", "In our tests on a few gas molecules, the frozen core of this PAW file for Al put two Al 2p shifts a mean 0.15 eV (12%) off all-electron ΔSCF's in PySCF."], "lines": [{"line": "Ge 2p", "atom": "Ge1", "which": "the defect's own Ge", "neighbours_in_r²SCAN": "3 N at 2.00 Å, 2 Al at 2.47 to 2.48 Å and 1 S at 2.49 Å", "Bader_charge_in_r²SCAN_e": 0.85, "against": "the line of Ge_Al(+1) in the same crystal", "shift_eV": {"r²SCAN": -2.19, "HSE06": -2.15, "PBEsol": -2.07}, "agreement_between_methods": "The three methods agree on the sign. They span 0.12 eV, or 6% of their mean size.", "parts_in_r²SCAN_eV": {"initial_state": -1.85, "screening": -0.34}, "alignment_and_images_included_in_r²SCAN_eV": -0.33, "reference_sites_in_r²SCAN": [{"neighbours": "4 N at 1.87 to 1.88 Å", "Bader_charge_e": 2.03}]}, {"line": "S 2p", "atom": "S2", "which": "the defect's own S", "neighbours_in_r²SCAN": "3 Al at 2.22 to 2.25 Å and 1 Ge at 2.49 Å", "Bader_charge_in_r²SCAN_e": -1.56, "against": "the line of S_N(+1) in the same crystal", "shift_eV": {"r²SCAN": -0.76, "HSE06": -0.75, "PBEsol": -0.73}, "agreement_between_methods": "The three methods agree on the sign. They span 0.03 eV, or 4% of their mean size.", "parts_in_r²SCAN_eV": {"initial_state": -0.55, "screening": -0.21}, "alignment_and_images_included_in_r²SCAN_eV": -0.41, "reference_sites_in_r²SCAN": [{"neighbours": "4 Al at 2.21 to 2.26 Å", "Bader_charge_e": -1.69}]}, {"line": "Al 2p", "atom": "Al8", "which": "the Al whose bonds the defect changes most, or one of several such, which is on or near a site of its own, 2.2 Å from the nearest part of the defect", "neighbours_in_r²SCAN": "3 N at 1.85 to 1.86 Å and 1 S at 2.25 Å", "Bader_charge_in_r²SCAN_e": 2.4, "against": "the line of Al in the perfect crystal", "shift_eV": {"r²SCAN": 0.26, "HSE06": 0.28, "PBEsol": 0.23}, "agreement_between_methods": "The three methods agree on the sign. They span 0.05 eV, or 19% of their mean size.", "parts_in_r²SCAN_eV": {"initial_state": 0.37, "screening": -0.11}, "alignment_and_images_included_in_r²SCAN_eV": 0.08, "reference_sites_in_r²SCAN": [{"neighbours": "4 N at 1.89 to 1.90 Å", "Bader_charge_e": 2.41}]}], "structure_in_r²SCAN": {"shape": "One Ge lies 0.79 Å from a 4-fold site of Al, with 3 N at 2.00 Å, 2 Al at 2.47 to 2.48 Å and 1 S at 2.49 Å. One S lies on a 4-fold site of N, with 3 Al at 2.22 to 2.25 Å and 1 Ge at 2.49 Å. Those two atoms are 2.49 Å apart.", "largest_force_eV_per_Å": 0.02, "triplet_above_the_closed_shell_at_this_structure_and_k_point_eV": 1.9, "nearest_and_most_shifted_atoms": {"columns": "atom, x, y and z (Å from the defect's middle), Bader charge (e), and initial-state shift (eV; Al 2p, Ge 2p, N 1s and S 2p) from its own site in the perfect crystal, or for one of the defect's own atoms from its reference", "rows": ["Ge1 -1.018 -0.587 0.408 +0.85 -1.85", "S2 1.018 0.587 -0.408 -1.56 -0.55", "N3 -0.304 -2.181 -0.566 -2.17 -0.26", "N4 -0.344 -0.201 2.251 -2.18 +0.13", "N5 -2.036 0.833 -0.566 -2.17 -0.27", "Al6 2.924 -0.340 0.237 +2.39 +0.33", "Al7 1.167 2.701 0.238 +2.39 +0.34", "Al8 1.163 0.671 -2.651 +2.40 +0.37", "Al9 -3.452 -0.253 0.169 +2.41 -0.10", "Al10 -1.952 -2.866 0.167 +2.41 -0.10", "Al11 -1.946 0.700 2.711 +2.41 +0.03", "Al12 -0.368 -2.039 2.712 +2.41 +0.04", "N13 -1.920 -2.937 2.096 -2.40 -0.09", "N14 -3.502 -0.193 2.098 -2.40 -0.09", "N15 -3.544 -2.043 -0.493 -2.41 -0.27", "Al16 1.219 0.705 2.670 +2.42 +0.08", "N17 2.747 3.395 -0.441 -2.41 +0.22", "N18 1.187 0.685 -5.406 -2.42 +0.27"]}, "references": {"Ge_Al(+1)": "One Ge lies on a 4-fold site of Al, with 4 N at 1.87 to 1.88 Å.", "S_N(+1)": "One S lies on a 4-fold site of N, with 4 Al at 2.21 to 2.26 Å."}, "primitive_cell_Å": ["3.1071 0.0000 0.0000", "-1.5536 2.6908 0.0000", "0.0000 0.0000 4.9789"], "supercell_matrix": [[-4, 0, 0], [1, -2, 2], [2, 5, 0]], "nearest_image_Å": 12.4}, "run_times": ["r²SCAN relaxation in VASP, with core levels and a triplet's single point, 3 runs (160 atoms): 346 to 700 s each on 16 vCPUs (AMD EPYC).", "r²SCAN relaxation of the perfect cell in VASP, with core levels (160 atoms): 212 s on 16 vCPUs (AMD EPYC).", "r²SCAN single point in VASP, and its Bader charges in critic2, 4 runs (160 atoms): 340 to 461 s each on 16 vCPUs (AMD EPYC, Intel Xeon).", "r²SCAN single points without a core hole and with each, in VASP, from a semilocal warm-up, 5 runs (160 atoms): 285 to 800 s each on 16 vCPUs (AMD EPYC, Intel Xeon).", "HSE06 single point without a core hole, in VASP, from a semilocal warm-up, 4 runs (160 atoms): 628 to 840 s each on 16 vCPUs (AMD EPYC).", "HSE06 single point with a core hole, in VASP, from a semilocal warm-up, 7 runs (160 atoms): 332 to 1,103 s each on 16 vCPUs (AMD EPYC, Intel Xeon).", "PBEsol single points without a core hole and with each, in VASP, from a semilocal warm-up, 5 runs (160 atoms): 110 to 316 s each on 16 vCPUs (AMD EPYC).", "PBEsol single point without a core hole, in VASP, from a semilocal warm-up (160 atoms): 184 s on 16 vCPUs (AMD EPYC)."]}